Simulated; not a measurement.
{"formula": "Rb2LiPS4", "space_group": "Fddd", "property": "spin–orbit splittings at the band edges", "method": {"name": "r²SCAN with spin–orbit coupling", "program": "dft", "known_error": "In our tests on 11 semiconductors with no atom heavier than tellurium, r²SCAN's split-off energies were typically 5% under the measured ones (in Carrier and Wei, arXiv:cond-mat/0403409), while its gaps are usually too narrow, and its spin splittings have had only one test against measurement (Sakano et al., arXiv:1205.3005)."}, "notes": ["The bands, and so the gap, were made self-consistent with spin–orbit coupling, with no atom moved.", "The crystal has an inversion, which with time reversal keeps every level twofold, so no band's spins are split.", "Coordinates of k are in the reciprocal axes of the conventional cell.", "The remaining notes are on the crystal's structure and ground state.", "The gap in r²SCAN+rVV10 is typically 20 to 30% too narrow, by our tests."], "caution": "The crystal's structure or ground state is in some doubt; see the notes after the results.", "structure": {"origin_choice": 2, "cell": {"a": 5.706, "b": 12.858, "c": 23.425}, "sites": [["Rb", "16g", 0.125, 0.125, 0.3026], ["Li", "8a", 0.125, 0.125, 0.125], ["P", "8b", 0.125, 0.125, 0.625], ["S", "32h", 0.0826, 0.2823, 0.8248]], "relaxed_in": "r²SCAN+rVV10", "starting_structure": "a calculated one from the Alexandria database"}, "values": {"r²SCAN_gap_without_the_coupling_eV": 3.1, "r²SCAN_gap_with_the_coupling_eV": 3.1, "valence_top_at": "Γ", "conduction_bottom_at": "near k = (0.48, 0.02, 0.02)", "valence_spin_splitting_meV": 0, "valence_spin_splitting_coefficient_α_eV_Å": 0, "conduction_spin_splitting_meV": 0, "conduction_spin_splitting_coefficient_α_eV_Å": 0}, "ground_state": {"method": "r²SCAN+rVV10", "program": "dft", "energy_above_hull_meV_per_atom": 47, "magnetic_order": "none"}, "notes_on_the_results": {"notes": ["Without the coupling, neither edge is a threefold level that lies clear of the other bands, so no split-off energy is given.", "The remaining notes are on the crystal's structure and ground state.", "The crystal lies 47 meV per atom above another structure of this formula, one from our own calculations in space group C2/c."]}, "run_times": {"this_property": ["r²SCAN single point, 2 runs (16 atoms): 11 s (20 k-points) and 27 s (120 k-points) on 4 vCPUs (Intel Xeon).", "r²SCAN single point with band energies, 2 runs (16 atoms, 20 k-points): 7 s (bands at 30 k-points) and 10 s (bands at 42 k-points) on 16 vCPUs (Intel Xeon).", "r²SCAN single point with band energies (16 atoms, 20 k-points, bands at 21 k-points): 14 s on 4 vCPUs (Intel Xeon).", "r²SCAN+SOC single point with band energies (16 atoms, 20 k-points, with a search for the band edges over many further k-points): 18 s on 16 vCPUs (Intel Xeon).", "Together these used 13 vCPU-minutes."]}}